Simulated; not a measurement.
{"formula": "YSn", "space_group": "Cmcm", "property": "orbital make-up of the electronic states", "method": {"name": "r²SCAN, with Löwdin's projections of the states", "program": "our DFT code", "known_error": "In our tests on 61 crystals, our DFT code and VASP agreed within 0.05 eV on a centre and 1 point on a share nine times in ten, but another choice of orbitals often changes a share by 10 to 60% of itself, and typically moves a centre by 0.1 eV, or by 0.3 for an early metal's d and 0.7 for a metal's p."}, "notes": ["Our DFT code projects the states on free atoms' orbitals, made orthogonal by Löwdin's method, and our own script averages over energy, so counts and shares are approximate.", "A shell's centre is the mean energy of the middle 80% of its filled states, over all its element's atoms, and its marks are the means around their 10% and 90% points. Its count includes its share of the bonds, so a formally empty shell has one too.", "Energies are from the Fermi level, and states are counted down to −17 eV. A shell may have gaps between its marks, so its centre is a mean and needn't be a level. Weight in a distant band can pull a mark far out, and the centre too.", "Densities of states are of both spins, and are converged to about 5%, except beside narrow peaks and in dips. Those at the Fermi level are averaged over about 0.1 eV, so beside a steep edge they take in its tail.", "The rest of the states lies in shells that aren't named, such as most elements' outer s, or in no orbital, as between the atoms. Most metals' empty p shells aren't projected on, so their neighbours' counts and shares take in part of that weight.", "The d shell of Y is wide enough to take in part of the neighbours' states, so its weight in the filled states and at the Fermi level can be too high.", "These states are calculated without spin–orbit coupling, which would split Sn 5p."], "values": {"filled_shells": {"Y 4d": {"electrons_per_atom": 2.1, "centre_eV": -1.88, "lower_mark_eV": -6.2, "upper_mark_eV": -0.3}, "Sn 5s": {"electrons_per_atom": 1.3, "centre_eV": -7.67, "lower_mark_eV": -9.4, "upper_mark_eV": -5.0}, "Sn 5p": {"electrons_per_atom": 3.0, "centre_eV": -2.48, "lower_mark_eV": -5.2, "upper_mark_eV": -0.9}}, "states_at_the_fermi_level_per_eV_per_atom": 0.53, "mean_states_per_eV_per_atom_in_ranges_from_the_fermi_level": {"−1.5 to 0 eV": 0.49, "−0.3 to 0 eV": 0.52, "0 to 0.3 eV": 0.48, "0 to 1.5 eV": 0.47}, "shares_at_the_fermi_level_percent": {"Y 4d": 72, "Sn 5p": 24, "Sn 5s": 1, "the rest": 3}, "states_at_the_fermi_level_per_eV_per_atom_of_its_element": {"Y 4d": 0.76, "Sn 5s": 0.005, "Sn 5p": 0.25}}, "structure": {"cell": {"a": 4.501, "b": 11.419, "c": 4.287}, "sites": [["Y", "4c", 0, 0.1347, 0.25], ["Sn", "4c", 0, 0.4069, 0.25]], "relaxed_in": "r²SCAN", "starting_structure": "a calculated one from the Open Quantum Materials Database"}, "ground_state": {"method": "r²SCAN", "program": "our DFT code", "energy_above_hull_meV_per_atom": 0, "magnetic_order": "none"}, "notes_on_the_results": {"notes": ["Within 1.5 eV of the Fermi level the density of states, per eV and atom and averaged over about 0.1 eV, is highest (0.77) at −0.55 eV. It stays above half of that from −0.88 to +0.62 eV. Within 1.5 eV of the Fermi level it is lowest (0.28) at −1.15 eV."]}, "run_times": {"this_property": ["Our DFT code, r²SCAN single point with density of states (4 atoms, 648 k-points, 3,840-point k-mesh for the density of states): 13 s on 16 vCPUs (AMD EPYC)."]}}